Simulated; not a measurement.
{"formula": "Zn2GaO2N", "space_group": "Cmc2_1", "property": "point defect", "of": {"defect": "Ga vacancy"}, "method": {"name": "r²SCAN supercell at one k-point, searched from several starting structures in PBEsol, corrected for its size, and set against HSE06's band edges", "program": "VASP 6.6.1, with our DFT code for the band edges and the permittivity, and pydefect 0.10.1 for the correction", "known_error": "This sort of defect wasn't checked systematically, but donors' levels deeper than 0.1 eV were 0.4 eV from measured ones on average, and anion vacancies' 0.6 eV; formation energies were 0.5 eV off for Schottky and Frenkel pairs, nearly all in halides, and a like calculation of neutral oxygen vacancies was 0.8 eV off."}, "notes": ["Charges from +3 to −3 were calculated, in a supercell of 72 atoms whose images lie 9.6 Å apart. There, at one mean-value k-point, away from Γ, VASP relaxed 50 defect structures with PBEsol, and then, with r²SCAN, the best at each charge that the defect held. A relaxation stops, often at its first step in the second functional, once it is predicted to gain under 4 meV more in the first or 8 meV in the second, and that gain is counted. One that runs out of steps may have up to 50 meV left. The size correction (after Kumagai and Oba) uses a static permittivity of 9.2 to 10.6 by axis.", "At a charge of −1 or above, the vacancy's holes can bond the anions around it in many ways. So further starting structures brought those anions together, or moved one towards the empty site. The most promising new structures, if any, were also relaxed in r²SCAN, and count where it finds them clearly lower. A still lower one isn't ruled out.", "The remaining notes are on the crystal's structure and ground state.", "The gap of an oxide of Zn, Cd, In or tetravalent Sn in r²SCAN is often half the real one."], "caution": "Some of these results are doubtful; see the notes after them.", "structure": {"cell": {"a": 9.607, "b": 5.59, "c": 5.229}, "sites": [["Zn", "8b", 0.1613, 0.1707, 0], ["Ga", "4a", 0, 0.3443, 0.4941], ["O", "8b", 0.1602, 0.1729, 0.6118], ["N", "4a", 0, 0.3433, 0.1331]], "relaxed_in": "r²SCAN", "starting_structure": "a calculated one from the Alexandria database"}, "values": {"host_band_gap_eV": 2.64, "stable_charges": [3, 1, -1], "transition_levels": [{"charges": "+3/+1", "above_valence_band_eV": 0.96, "below_conduction_band_eV": 1.68}, {"charges": "+1/-1", "above_valence_band_eV": null, "below_conduction_band_eV": null}], "formation_energy_with_fermi_level_at_valence_band_top_eV": {"+3": 2.6, "+2": 3.67, "+1": 4.52, "-1": null, "-2": null, "-3": null}, "formation_energy_with_fermi_level_in_mid_gap_eV": 5.84, "growth_for_these_energies": {"chemical_potentials_from_elements_at_0_K_eV": {"Ga": -0.5}, "in_equilibrium_with": ["the phases into which the crystal would decompose, in its place", "elemental Zn", "solid ZnO from the Materials Project", "solid ZnGaON from our own calculations", "solid ZnGa₂O₄ from the Materials Project"]}, "unpaired_electrons": {"+3": 0, "+1": 0, "-1": null}}, "ground_state": {"method": "r²SCAN", "program": "our DFT code", "energy_above_hull_meV_per_atom": 18, "magnetic_order": "none"}, "notes_on_the_results": {"notes": ["Aligned by the mean electrostatic potential, HSE06's valence-band top lies 0.74 eV below r²SCAN's, and its conduction-band bottom 0.33 eV above r²SCAN's, whose gap is 1.57 eV with the supercell's settings. Unless it is said below, a deep level stays put while those edges move, so its depth changes by that edge's shift.", "The level (+3/+1) takes more than one electron at once (negative U), and there the charge +2 lies 0.11 eV higher.", "At a charge of −1, with two unpaired electrons and 80% of the atoms' spin on two N, its 2 nearest N (at first 1.89 Å away) move about 0.25 Å outwards, and its 2 nearest O (at first 1.91 Å away) move about 0.1 Å outwards. At a charge of +1, one N atom nearby moves 2.1 Å, into the empty site, and then has 1 N at 1.14 Å. At a charge of +3, one N atom nearby moves 1.9 Å, into the empty site, and then has 1 N at 1.14 Å.", "By these energies the crystal can't form from N₂ and O₂ at 1000 K and 1 bar (−1.03 eV for N and −1.10 eV for O), so, of the growths that its competing phases allow, the one that needs the least of those gases is taken, whether or not it is the best. These energies put the crystal 18 meV per atom above its competing phases of other formulas, which is within the functional's error, so it is taken as level with them, which narrows the chemical potentials' range or fixes them.", "At a charge of +3 the defect can capture an electron from the conduction-band bottom, which frees 1.57 eV. Its luminescence isn't settled, since the defect has no clear centre, which the size correction needs for a change of charge with the atoms held, so these numbers are only for information. The atoms then move, by 4.8 amu^½ Å in mass-weighted distance, and give 0.98 eV to phonons, so the emission peaks at 0.59 eV. Of that relaxation, 0.25 eV is the correction for the cell's size, mostly for the ions' polarisation beyond it. The motion and its forces are only those within the cell. By the forces that set off that motion, the phonons' mean energy is 37 meV, and so the Huang–Rhys factor is 27. That makes the band 0.45 eV wide at half its height in the cold, and 0.57 eV at 300 K. The two states' parabolas cross 0.09 eV up, which is the classical barrier to capture without light. Any error in HSE06's gap passes into these energies. This capture is at the level (+3/+2), 1.07 eV above the valence-band top and 1.57 eV below the conduction-band bottom. That isn't among the levels above, since the state at a charge of +2 misses being stable by 0.11 eV where it comes nearest. In that state, with one unpaired electron and 37% of the atoms' spin on one Ga and one N, one N atom nearby moves 2.0 Å, into the empty site, and then has 1 N at 1.14 Å. Stiff modes rule the phonons' mean energy, so the Huang–Rhys factor is a lower bound. In our tests in GaN, this method's emission peaks were 0.15 to 0.9 eV too low.", "Where this defect's charge is +3 or +2, an atom has left its site, or a carrier lies some way off, so the defect has no clear centre. The size correction's point charge is then put at whichever of several places, among the defect's parts, makes the correction largest. One point charge describes so extended a defect only roughly, so those energies and their levels are less sure.", "With the Fermi level at the valence-band top, the formation energy is 6.55 eV at a charge of 0. By these runs that charge is never stable.", "The size correction reaches 2.5 eV, so the energy at a charge of −3 is less sure. Each charge's spin was chosen at a k-point that splits degenerate levels, and in PBEsol unless another came close there, so a higher one may be the true one. Only the nearest neighbours are listed, so longer bonds may be left out. HSE06 often makes so wide a gap too narrow, by a few tenths of an eV or, in the widest, by over 2 eV, so levels may lie further from one edge or both than is given, and one just inside the true gap may be missed. The edges' error also passes into the formation energies of charged states, and of those with a shallow or localised carrier.", "Separate calculations, on this crystal or similar ones, suggest that, at a charge of −1, −2 or −3, the vacancy may have a lower structure than this search found, in which an atom of another element has left its own site for the empty one. So the values that this is estimated to change most aren't given, and others may be off by some tenths of an eV. The other values and notes are for the structures that were found, which may persist behind a barrier that wasn't calculated."]}, "run_times": {"this_property": ["Our DFT code, r²SCAN single point (12 atoms, 72 k-points): 18 s on 4 vCPUs (AMD EPYC 7R43).", "Our DFT code, HSE06 single point (12 atoms, 64 k-points): 21 s on 16 vCPUs (AMD EPYC).", "Our DFT code, r²SCAN single point with band energies (12 atoms, 126 k-points, bands at 4 k-points): 10 s on 4 vCPUs (Intel Xeon Platinum 8375C).", "Our DFT code, r²SCAN DFPT Γ-point phonons, permittivity and Born charges with their ground state (12 atoms, 5×5×5 k-mesh, further k-points of its own for the field's response): 4.1 min on 4 vCPUs (Intel Xeon Platinum 8488C).", "pydefect, finite-size charge corrections, 61 runs: 2 to 4 s each on 4 vCPUs, summing to 2.4 min.", "Its runs, timed or not, include those on the perfect crystal, and any on an element, but not those behind its hull of competing phases."]}}